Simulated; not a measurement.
{"formula": "SrLa8Co2", "space_group": "C2/m", "property": "optical response and colour of a metal", "method": {"name": "r²SCAN", "program": "dft", "known_error": "In our tests on 21 metals, its reflectance near 633 nm missed the measured one by 4 percentage points in the median, but by 19 to 28 in copper, TiN and AuAl₂, and in an earlier test by 38 in VN."}, "notes": ["The spectrum is that of independent particles, without local fields or spin–orbit coupling. The free electrons' damping isn't calculated, but taken as 0.1 eV. The transitions between bands are smeared by 0.1 eV, and their lifetimes, which would smooth peaks and dips, are left out.", "A reflectance is a flat surface's at normal incidence, and the colour is that of its mirror reflection in daylight. They and ε are means over polarisations. The film is free-standing and has that mean ε, and the sunlight is AM1.5G. The sphere is far smaller than the wavelength, and a value for a range is a mean over photon energy.", "r²SCAN misplaces the f levels of La, so the transitions from or to them are unreliable.", "The lowest plasmon is taken as the first energy at which ε₁ rises through zero with an ε₂ under 2, or under 5 if that zero is sharp. The strongest peak of energy loss can lie far higher. Over 8 eV ε₁ often grazes zero, so the plasmon can be many eV wide, and another zero could have counted. Its energy hasn't been tested against measurement.", "The remaining notes are on the crystal's structure and ground state.", "r²SCAN puts the magnetic metals Cr, Fe and Co too low in energy beside many of their compounds, so one that has been made can seem unstable, most of all where that element is among its competing phases."], "values": {"unscreened_plasma_energy_of_free_electrons_eV": 1.99, "least_unscreened_plasma_energy_over_polarisations_eV": 1.76, "polarisation_of_plasmon_and_onset": "in the direction in which the crystal conducts best", "lowest_plasmon_eV": 10.4, "interband_onset_eV": null, "reflectance_percent": {"450 nm": 57, "550 nm": 62, "633 nm": 60, "650 nm": 60}, "permittivity_at_633_nm": {"ε1": -5.1, "ε2": 23}, "interband_ε2": {"0.5 eV": 71, "0.75 eV": 51, "1 eV": 43, "1.25 eV": 36, "1.5 eV": 29, "2 eV": 23, "3 eV": 12, "5 eV": 4.1}, "plasmonic_quality_−ε1/ε2_at_633_nm": 0.22, "colour_CIELAB": {"L*": 82, "a*": -2, "b*": 4, "C*": 4}, "sunlight_absorbed_by_an_opaque_piece_percent": 38, "daylight_through_a_10_nm_film_percent": 22, "width_of_hyperbolic_range_eV": 0.0, "absorption_of_a_small_sphere_in_water_um2_per_um3": {"400 to 700 nm": 17, "700 to 1350 nm": 4.5}, "mean_interband_ε2_from_800_to_2500_nm": 44}, "structure": {"cell": {"a": 14.839, "b": 7.274, "c": 6.801, "beta": 93.18}, "sites": [["Sr", "2a", 0, 0, 0], ["La", "4i", 0.2307, 0, 0.8916], ["La", "4i", 0.4205, 0, 0.1898], ["La", "8j", 0.1308, 0.2336, 0.4223], ["Co", "4i", 0.2718, 0, 0.322]], "relaxed_in": "r²SCAN", "starting_structure": "a calculated one from the Alexandria database"}, "ground_state": {"method": "r²SCAN", "program": "dft", "energy_above_hull_meV_per_atom": 86, "magnetic_order": "none"}, "notes_on_the_results": {"notes": ["The free electrons' plasma energy is 1.99 eV (2.2 at 16° from c, 1.9 at 19° from a and 1.8 along b). The plasmon is given for light polarised in the direction in which the crystal conducts best. That polarisation's ε₁ first rises through zero at 0.55 eV, but with an ε₂ of 63 that is too damped to count as a plasmon. The lowest zero that is sharp, or has little loss, is the plasmon at 10.40 eV.", "For light polarised in the direction in which the crystal conducts best, the ε₂ of the transitions between bands is already over 1 at 0.3 eV, the lowest energy that is looked at, so no onset is given. A clear window, in which it stays under 1 just above the plasmon, is looked for only where the plasmon lies under 5 eV.", "At 633 nm, depending on the polarisation, the reflectance runs from 59 to 63%, a contrast of 5 points by the unrounded values.", "The absorption of a small sphere of it in water has no strong, clear peak between 0.5 and 5 eV, but rises to 130 μm² per μm³ by 5 eV. The sphere's plasmon needs ε₁ near −3.5 and a small ε₂.", "From 0.3 eV, the lowest energy that is looked at, to 1.46 eV, ε₁ is negative for one polarisation and positive for another. But to count as hyperbolic it has to be larger in size than ε₂ in both, and no such range is 0.05 eV wide. Within that stretch it comes nearest at 1.07 eV, where ε is −4.5 + 49i at 26° from a and 4.3 + 43i at 29° from c."]}, "run_times": {"this_property": ["r²SCAN single point with independent-particle optics (11 atoms, 192 k-points, 276 bands, k·p interpolation between the k-points): 2.0 min on 16 vCPUs (AMD EPYC)."]}}